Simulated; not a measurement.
{"formula": "W5Si3", "space_group": "I4/mcm", "property": "vacancy", "of": {"defect": "W vacancy", "site": ["W", "4b", 0, 0.5, 0.25], "charge": 0}, "method": {"name": "r²SCAN supercell, relaxed in a fixed cell", "program": "dft", "known_error": "In 25 pure metals the vacancy's energy was 0.3 eV from the measured one on average and up to 1.1 eV off; no alloy or metallic compound was checked, and of magnetic compounds only two oxides, whose O vacancies were 0.3 and 0.9 eV too high."}, "notes": ["It is in a supercell of 48 atoms that repeats every 9.6 Å.", "In the compound the chemical potential of W is at most its element's, and wherever it is lower, the vacancy costs less by as much.", "An element's sites are numbered in the order in which the structure lists them.", "The values leave out spin–orbit coupling."], "values": {"formation_energy_with_its_atom_put_in_its_element_eV": 0.39, "the_same_with_no_atom_moved_eV": 1.5, "element_as": "bcc W (space group Im-3m)", "change_of_net_moment_muB": 0.0}, "structure": {"cell": {"a": 9.618, "c": 4.941}, "sites": [["W", "4b", 0, 0.5, 0.25], ["W", "16k", 0.0755, 0.2236, 0], ["Si", "4a", 0, 0, 0.25], ["Si", "8h", 0.1678, 0.6678, 0]], "relaxed_in": "r²SCAN", "starting_structure": "a calculated one from the Materials Project"}, "ground_state": {"method": "r²SCAN", "program": "dft", "energy_above_hull_meV_per_atom": 20, "magnetic_order": "none"}, "notes_on_the_results": {"notes": ["Of the sites that DFT relaxed, the cheapest is W1.", "Relaxing moves the nearest atoms: 2 W by 0.17 Å inwards on average; 4 Si by 0.19 Å inwards on average.", "A learned potential (PET-OMat) gave DFT its first guesses, and found no other low minimum by pushing the atoms around this vacancy. Also relaxed: W2, 0.81 eV higher (its largest move is Si's 0.19 Å)."]}, "run_times": {"this_property": ["The learned potential PET-OMat, relaxations of a supercell with a vacancy (47 atoms, 2 defect positions): 28 s on 16 vCPUs (AMD EPYC).", "r²SCAN relaxation in a fixed cell, 3 runs (3×3×3 k-mesh): from 17 s (48 atoms, 5 steps) to 41 s (47 atoms, 6 steps) on 16 vCPUs, summing to 93 s.", "r²SCAN single point, 7 runs: from 24 s (47 atoms, 3×3×3 k-mesh) to 53 s (16 atoms, 600 k-points) on 16 vCPUs (AMD EPYC), summing to 4.6 min.", "r²SCAN single point, 2 runs: 6 s (16 atoms, 81 k-points) and 45 s (47 atoms, 3×3×3 k-mesh) on 4 vCPUs (AMD EPYC).", "Together these used 1.8 vCPU-hours.", "Its runs, timed or not, include those on the perfect crystal, but not any shared ones behind its element's energy."]}}